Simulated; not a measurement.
{"formula": "Rb2CdPu3O12", "space_group": "P1", "property": "magnetic ground state among collinear orders", "method": {"name": "r²SCAN", "program": "dft", "known_error": "On compounds of Ce, Yb and the actinides in our tests, it told rightly whether a magnet has a net moment or is an antiferromagnet in 29 of 41, and gave moments to 30 of 43 that have no magnetic order."}, "notes": ["The moments are spins alone, and a site's is that within a sphere whose radius is about 0.4 of its atom's shortest bond.", "A label such as Pu3 counts that element's sites, in the structure's order.", "The values with spin–orbit coupling rest on a further run, with no atom moved and the spins started along c. All the others leave it out. A small change in an actinide's spin doesn't show that the coupling matters little.", "A partly filled 5f shell has several states in r²SCAN, and a calculation can end in one that is up to 0.1 eV per atom above the lowest, with another gap and another ranking of the magnetic orders. An order of the 5f electrons can distort a crystal far more here than it really does: in our tests it strained a cubic one by 3.5%.", "The moments on plutonium are the spins alone, without the orbital moment, which opposes the spin and is usually as large or larger. The real moments on plutonium, and their order, may be quite different, or they may vanish.", "The fillings of the 5f orbitals in these states weren't compared, so some of the difference between them may not be a coupling of the spins.", "r²SCAN puts the filled 5f levels of plutonium too high and the empty ones too low, so the real gap may be much wider than r²SCAN's, as it was by 1.5 to 2 eV in our tests of three dioxides.", "With spin–orbit coupling a gap in r²SCAN is usually too narrow, so it needn't be nearer the real one than the gap without."], "caution": "Some of these results are doubtful; see the notes after them.", "structure": {"cell": {"a": 7.56, "b": 7.582, "c": 7.596, "alpha": 63.69, "beta": 63.37, "gamma": 63.35}, "sites": [["Rb", "1a", 0, 0, 0], ["Rb", "1a", 0.278, 0.2168, 0.2555], ["Cd", "1a", 0.7433, 0.5812, 0.5821], ["Pu", "1a", 0.2483, 0.579, 0.5786], ["Pu", "1a", 0.7492, 0.5773, 0.0791], ["Pu", "1a", 0.7501, 0.079, 0.5772], ["O", "1a", 0.0396, 0.5028, 0.9183], ["O", "1a", 0.0665, 0.887, 0.502], ["O", "1a", 0.0946, 0.5122, 0.4988], ["O", "1a", 0.399, 0.6476, 0.6585], ["O", "1a", 0.4357, 0.2751, 0.6454], ["O", "1a", 0.4613, 0.649, 0.2421], ["O", "1a", 0.6754, 0.9226, 0.5042], ["O", "1a", 0.6865, 0.4938, 0.9231], ["O", "1a", 0.6942, 0.9008, 0.8694], ["O", "1a", 0.8174, 0.6537, 0.2376], ["O", "1a", 0.8216, 0.253, 0.2821], ["O", "1a", 0.8323, 0.2371, 0.6424]], "relaxed_in": "r²SCAN", "starting_structure": "a calculated one from the Alexandria database"}, "values": {"magnetic_order": "ferrimagnetic", "kind_of_order_is_decided_in_this_method": true, "net_moment_μB_per_formula_unit": 2.0, "magnetisation_T": 0.07, "site_moments_μB": {"Pu3": 1.13, "Pu1": 1.72, "Pu2": -0.97, "O5": -0.09, "O2": -0.09, "O6": 0.03, "O1": 0.03, "O11": -0.04, "O9": -0.04, "O8": 0.04, "O10": 0.04, "O7": -0.06, "O12": -0.06, "O3": -0.09, "O4": -0.09}, "with_spin_orbit": {"sizes_of_spin_moments_μB": {"Pu": {"from": 0.91, "to": 1.57}}, "net_spin_moment_μB_per_formula_unit": 1.87}, "without_it_on_the_same_k_points": {"sizes_of_spin_moments_μB": {"Pu": {"from": 0.97, "to": 1.72}}, "net_spin_moment_μB_per_formula_unit": 2.0}, "list_of_orders_from_another_structure_or_filling": [{"order": "spins opposed in none of the Pu–Pu pairs at 3.95 Å, all at 6.35 Å and none at 6.85 Å", "energy_meV_per_magnetic_atom": -0.9}, {"order": "parallel spins", "energy_meV_per_magnetic_atom": 0}, {"order": "the ground state's order (spins opposed in 2/3 of the Pu–Pu pairs at 3.95 Å, 2/3 at 6.35 Å and 2/3 at 6.85 Å)", "energy_meV_per_magnetic_atom": 0.3}, {"order": "spins opposed in 2/3 of the Pu–Pu pairs at 3.95 Å, 1/3 at 6.35 Å and 2/3 at 6.85 Å", "energy_meV_per_magnetic_atom": 0.4}]}, "ground_state": {"method": "r²SCAN", "program": "dft", "energy_above_hull_meV_per_atom": 46}, "notes_on_the_results": {"notes": ["By their coarse meshes of k-points, the list's energies can be several meV off.", "The runs in the list of orders had another structure, spin state or filling of the orbitals than the ground state, so their energies don't measure the coupling of its spins.", "The crystal's relaxation began in space group R-3m with 18 atoms in the primitive cell, and didn't keep that symmetry.", "Spins are opposed in all of the Pu1–Pu2 pairs at 3.98 Å and in all of the Pu2–Pu3 pairs at 3.99 Å. The pairs that O bridges at over 140° are Pu–O–Pu at 3.98 Å (141 to 144°), half opposed; and Pu–O–Pu at 4.02 Å (145°), all opposed.", "This is the lowest state found from eight collinear starts. The list's distances and energies, per Pu, are from rougher runs with fewer k-points, on the structure to which parallel spins first relaxed. With the two compared states relaxed and with the full k-points, this state lies 24 meV per Pu below parallel spins. The order that is lowest in the list has no final run to set against this one, so the pattern of the opposed spins is in doubt. The list leaves out further states, from +10.8 up. In the list, the states at 0 and +0.3 are metals.", "This order ends lower than in the list, after a relaxation that strains the crystal by up to 1.6% and shifts atoms by up to 0.76 Å.", "Parallel spins gain 43 meV per Pu by a distortion that changes the crystal's symmetry, to which an opposed order led, and the comparison allows for that. Much of that gain may come from another filling of the f orbitals, and not from the atoms' moves."]}}